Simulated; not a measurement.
{"formula": "La2CoRu2", "space_group": "Immm", "property": "optical response and colour of a metal", "method": {"name": "r²SCAN", "program": "dft", "known_error": "In our tests on 21 metals, its reflectance near 633 nm missed the measured one by 4 percentage points in the median, but by 19 to 28 in copper, TiN and AuAl₂, and in an earlier test by 38 in VN."}, "notes": ["The spectrum is that of independent particles, without local fields or spin–orbit coupling. The free electrons' damping isn't calculated, but taken as 0.1 eV. The transitions between bands are smeared by 0.1 eV, and their lifetimes, which would smooth peaks and dips, are left out.", "A reflectance is a flat surface's at normal incidence, and the colour is that of its mirror reflection in daylight. They and ε are means over polarisations. The film is free-standing and has that mean ε, and the sunlight is AM1.5G. The sphere is far smaller than the wavelength, and a value for a range is a mean over photon energy. The dip is the lowest clear local minimum from 390 to 750 nm, and its place is only rough.", "These are the figures of the magnetic order that is given, and can change much with that order. The plasma energy and colour can be far off if the moments are false. r²SCAN misplaces the f levels of La, so the transitions from or to them are unreliable.", "The lowest plasmon is taken as the first energy at which ε₁ rises through zero with an ε₂ under 2, or under 5 if that zero is sharp. The strongest peak of energy loss can lie far higher. Over 8 eV ε₁ often grazes zero, so the plasmon can be many eV wide, and another zero could have counted. Its energy hasn't been tested against measurement.", "The remaining notes are on the crystal's structure and ground state.", "r²SCAN puts the magnetic metals Cr, Fe and Co too low in energy beside many of their compounds, so one that has been made can seem unstable, most of all where that element is among its competing phases.", "r²SCAN can give a metal moments that are too large, or that the real one lacks, and can choose the wrong order."], "values": {"unscreened_plasma_energy_of_free_electrons_eV": 3.78, "least_unscreened_plasma_energy_over_polarisations_eV": 3.37, "polarisation_of_plasmon_and_onset": "along a", "lowest_plasmon_eV": 10.06, "interband_onset_eV": null, "reflectance_percent": {"450 nm": 57, "550 nm": 55, "633 nm": 57, "650 nm": 57}, "permittivity_at_633_nm": {"ε1": 2.9, "ε2": 26}, "dip_in_reflectance": {"wavelength_nm": 530, "reflectance_percent": 55}, "interband_ε2": {"0.5 eV": 55, "0.75 eV": 42, "1 eV": 33, "1.25 eV": 32, "1.5 eV": 30, "2 eV": 25, "3 eV": 21, "5 eV": 7.5}, "colour_CIELAB": {"L*": 79, "a*": 1, "b*": -1, "C*": 2}, "sunlight_absorbed_by_an_opaque_piece_percent": 41, "daylight_through_a_10_nm_film_percent": 18, "width_of_hyperbolic_range_eV": 0.0, "absorption_of_a_small_sphere_in_water_um2_per_um3": {"400 to 700 nm": 11, "700 to 1350 nm": 4.2}, "mean_interband_ε2_from_800_to_2500_nm": 37}, "structure": {"cell": {"a": 3.968, "b": 5.989, "c": 8.859}, "sites": [["La", "4i", 0, 0, 0.3025], ["Co", "2b", 0, 0.5, 0.5], ["Ru", "4g", 0, 0.2463, 0]], "relaxed_in": "r²SCAN", "starting_structure": "a calculated one from the Alexandria database"}, "ground_state": {"method": "r²SCAN", "program": "dft", "energy_above_hull_meV_per_atom": 86, "magnetic_order": "ferromagnetic"}, "notes_on_the_results": {"notes": ["The free electrons' plasma energy is 3.78 eV (4.3 along a, 3.7 along b and 3.4 along c). The plasmon is given for light polarised along a, where the crystal conducts best. That polarisation's ε₁ first rises through zero at 1.70 eV, but with an ε₂ of 26 that is too damped to count as a plasmon. The lowest zero that is sharp, or has little loss, is the plasmon at 10.06 eV.", "For light polarised along a, the ε₂ of the transitions between bands is already over 1 at 0.3 eV, the lowest energy that is looked at, so no onset is given. A clear window, in which it stays under 1 just above the plasmon, is looked for only where the plasmon lies under 5 eV.", "At 633 nm, by axis, ε is 2.5 + 25i along a, −3.2 + 28i along b and 9.6 + 25i along c. Depending on the polarisation, it reflects 56% along a, 61% along b and 53% along c, a contrast of 8 points.", "The absorption of a small sphere of it in water has no strong, clear peak between 0.5 and 5 eV, but rises to 69 μm² per μm³ by 5 eV. The sphere's plasmon needs ε₁ near −3.5 and a small ε₂.", "From 1.77 eV to 2.94 eV, ε₁ is negative for one polarisation and positive for another, and that is the widest of several such stretches. But to count as hyperbolic it has to be larger in size than ε₂ in both, and no such range is 0.05 eV wide. Within that stretch it comes nearest at 2.78 eV, where ε is −2.5 + 20i along a, −3.4 + 20i along b and 4.8 + 29i along c."]}, "run_times": {"this_property": ["r²SCAN single point with independent-particle optics (5 atoms, 864 k-points, 432-point k-mesh for the optics, 108 bands, k·p interpolation between the k-points, spin-polarised): 2.5 min on 4 vCPUs (Intel Xeon)."]}}